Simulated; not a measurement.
{"molecule": "InHCl", "what": "The cross section and rate for the ionisation of chlorohydridoindium by electrons, with its polarisability, in the gas", "formula": "HClIn", "about": "Each species is calculated as one molecule in vacuum, in its lowest form found. Molecules are chosen to fill series, and some have never been made.", "series": ["The ions of MHCl, in the gas", "The ions of InClX, in the gas", "The ions of InHX, in the gas", "The ions of InHₙCl, in the gas", "The ions of InH₂₋ₙClₙ, in the gas", "The ions of InHClₙ, in the gas"], "method": {"structure": "The lowest form found of the neutral, a doublet, from starts that the learned potential OrbMol-v2 proposed. It was relaxed in ωB97X-D3(BJ), in PySCF.", "cross_section": "The binary-encounter-Bethe (BEB) model of Kim and Rudd (Phys. Rev. A 50, 3954), a formula with no fitted constant, on the binding and kinetic energies of Hartree–Fock orbitals from PySCF 2.15.1. Those are in def2-TZVP. The level with the largest share (98%) of the orbital that ωB97X-D3(BJ)'s ion lacks is moved to ωB97M-V's vertical ionisation energy, as is any that lies above that, and the others keep Hartree–Fock's energies, which are often too deep. The rates depend strongly on those levels, so they're rougher than the peak. It's the total over all the ions that a collision gives, but leaves out excitation followed by autoionisation. Orbitals of like energies are listed together. Atoms beyond Ne have that basis uncontracted, and SBKJC core potentials, after Huo and Kim (Chem. Phys. Lett. 319, 576). Ionisation from those cores is left out.", "on_G₀W₀'s_levels": "The same sum, on ωB97X-D3(BJ)'s orbitals in that basis, with their binding energies from PySCF's G₀W₀ (density-fitted, by analytic continuation), and with no level moved. Each estimates a band of the photoelectron spectrum, without spin–orbit coupling, though beyond about 20 eV a real band often breaks up into satellites. Levels that DFT puts deeper than 40 eV only keep DFT's energies, and are marked so. A level's make-up is Löwdin's, in the free atoms' orbitals. Each spin has levels of its own, which only roughly stand for the ion's multiplets.", "dipole_and_polarisability": "ωB97M-V without its VV10 term, in PySCF, with all electrons in x2c-TZVPPall and diffuse functions. The polarisability is the electronic part alone, from the dipole in small static fields."}, "checks_against_measurements": ["On 13 measured peak cross sections of main-group molecules (etchants, CO2 and halides of Si, Ga, Ge and Sn), BEB on Hartree–Fock's levels is off by a mean of 1.54 Å² (20.6%), and it misses the limits that were set beforehand (20% in values, 50% in their differences, and 85% of those with the right sign). Its mean signed error is -9.8%, and its largest is 3.71 Å². Its differences between related molecules are 38% off, and 10 of the 11 that are clearly not zero have the right sign. On those 13, BEB on G₀W₀'s levels is off by 22.7%, and misses the limits too. On 7 more (alcohols, oxides of nitrogen and C2H2), which are too few to judge, the two are off by 12.5% and 20.6%, or 16.1% and 19.5% with a rough value for SiMe4.", "The rates, and the cross sections away from the peak, aren't checked.", "On 240 measured photoelectron bands up to 20 eV, of 50 small closed-shell molecules with no metal (matched in order), G₀W₀ is off by a mean of 0.24 eV (1.6%) and at most 1.0 eV, which passes the limit of 3% that was set beforehand. On 58 measured first bands of closed shells, many with heavy atoms, G₀W₀ is off by a mean of 0.15 eV (1.3%) and at most 0.5 eV, which passes the limit of 3% that was set beforehand. Radicals' aren't checked.", "On 16 measured polarisabilities (of hydrides, halides, three metallocenes and OsO4), ωB97M-V is off by a mean of 0.31 Å³ (3.6%), which passes the limit of 6% that was set beforehand, as do its trends. It had no case like this one, so this counts as unchecked."], "vertical_ionisation_energy_eV": {"ωB97M-V": 8.42, "PBE0-D3(BJ)": 8.44, "r²SCAN-D4": 8.51, "B2GP-PLYP-D3(BJ)": 8.44, "CCSD(T)": 8.39}, "Hartree–Fock_orbitals_[binding_eV,kinetic_eV,electrons]": [[8.7, 18.6, 1, "moved to the ionisation energy"], [11.4, 22.2, 1], [11.9, 22.5, 4], [12.8, 21.9, 1], [14.3, 19.5, 1], [15.4, 18.1, 1], [27.5, 60.6, 2], [28.7, 122.2, 8], [29.6, 77.4, 2], [98.2, 89.6, 6], [145.5, 59.7, 2]], "BEB_cross_section_Å²": {"10 eV": 0.218, "12 eV": 0.526, "15 eV": 1.76, "20 eV": 3.69, "30 eV": 5.86, "50 eV": 7.59, "70 eV": 7.85, "100 eV": 7.53, "200 eV": 5.98, "500 eV": 3.59, "1000 eV": 2.21}, "its_peak": {"eV": 68, "Å²": 7.85}, "BEB_rate_coefficient_for_Maxwellian_electrons_m³_per_s": {"kT = 2 eV": {"value": 3.4e-16, "with_the_methods'_highest_and_lowest_ionisation_energies": [3.3e-16, 3.5e-16]}, "kT = 3 eV": {"value": 2.4e-15, "with_the_methods'_highest_and_lowest_ionisation_energies": [2.3e-15, 2.4e-15]}, "kT = 5 eV": {"value": 1.4e-14, "with_the_methods'_highest_and_lowest_ionisation_energies": [1.3e-14, 1.4e-14]}, "kT = 10 eV": {"value": 6.2e-14, "with_the_methods'_highest_and_lowest_ionisation_energies": [6.2e-14, 6.2e-14]}}, "on_G₀W₀'s_levels": {"G₀W₀_levels_[binding_eV,kinetic_eV,electrons,make-up]": [[8.5, 20.4, 1, "32% In 5p, 31% In 5s"], [11.1, 23.9, 1, "78% Cl 3p"], [11.3, 22.8, 4, "86% Cl 3p"], [12.1, 22.7, 1, "58% Cl 3p, 25% H 1s"], [13.9, 19.4, 1, "42% In 5s, 33% Cl 3p"], [14.6, 18.9, 1, "47% In 5s, 24% Cl 3p"], [23.9, 77.3, 2, "55% In 4d, 40% Cl 3s"], [25.4, 59.0, 2, "48% Cl 3s, 45% In 4d"], [25.4, 120.7, 8, "99% In 4d"], [85.9, 89.9, 6, "100% In 4p", "DFT's"], [129.0, 60.5, 2, "100% In 4s", "DFT's"]], "BEB_cross_section_Å²": {"10 eV": 0.189, "12 eV": 0.649, "15 eV": 2.04, "20 eV": 4.07, "30 eV": 6.47, "50 eV": 8.32, "70 eV": 8.58, "100 eV": 8.23, "200 eV": 6.54, "500 eV": 3.92, "1000 eV": 2.41}, "its_peak": {"eV": 68, "Å²": 8.59}, "BEB_rate_coefficient_for_Maxwellian_electrons_m³_per_s": {"kT = 2 eV": 3.7e-16, "kT = 3 eV": 2.6e-15, "kT = 5 eV": 1.5e-14, "kT = 10 eV": 6.9e-14}, "agreement": "Its first level, at 8.52 eV, is 1% above ωB97M-V's vertical ionisation energy. Its peak is 9% above that on Hartree–Fock's levels, and its rate at kT = 3 eV is 11% above theirs."}, "in_ωB97M-V": {"dipole_moment_D": 2.81, "mean_polarisability_Å³": 8.72}, "atoms_in_ωB97X-D3(BJ)_Å": "In 0.000 0.000 0.000; H -0.278 0.993 1.424; Cl 2.258 -0.385 -0.524", "run_times": ["ωB97X-D3(BJ) relaxations of a neutral species, with its vibrations, and its single points in four functionals and with spin–orbit coupling, and its ions at that structure, its Hartree–Fock orbitals and its dipole in small fields, in PySCF (3 atoms): 113 s on 4 vCPUs (AMD EPYC).", "ωB97X-D3(BJ) single points of a neutral and its cation, with the neutral's Hartree–Fock orbitals and G0W0 levels, in PySCF (3 atoms): 31 s on 4 vCPUs (AMD EPYC)."]}